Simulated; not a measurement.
{"formula": "Cs3K3HgCl8", "space_group": "R-3m", "property": "band gap", "method": {"name": "HSE06, without phonons or spin–orbit coupling, but for the values that name the coupling", "program": "dft"}, "notes": ["The change that spin–orbit coupling makes to the gap is from HSE06 made self-consistent with it.", "Coordinates of k are in the reciprocal axes of the conventional cell."], "structure": {"cell": {"a": 8.918, "c": 23.65}, "sites": [["Cs", "9d", 0.5, 0, 0.5], ["K", "9e", 0.5, 0, 0], ["Hg", "3a", 0, 0, 0], ["Cl", "6c", 0, 0, 0.2604], ["Cl", "18h", 0.146, 0.854, 0.0645]], "relaxed_in": "r²SCAN+rVV10", "starting_structure": "a calculated one from the Alexandria database"}, "values": {"band_gap_eV": 4.12, "gap_type": "indirect, but nearly direct", "valence_top_at": "zone-boundary point k = (0, 0.5, 1)", "conduction_bottom_at": "Γ", "least_direct_gap_eV": 4.15, "least_direct_gap_at": "Γ", "band_gap_with_spin_orbit_eV": 4.09, "least_direct_gap_with_spin_orbit_eV": 4.12}, "ground_state": {"method": "r²SCAN+rVV10", "program": "dft", "energy_above_hull_meV_per_atom": 50, "band_gap_eV": 3.26, "band_gap_with_spin_orbit_eV": 3.23, "magnetic_order": "none"}, "notes_on_the_results": {"on_the_method": {"known_error": "In our tests on ten ionic halides to which it gave 4 to 6 eV, HSE06 was 1.1 to 2.6 eV narrower than the measured band gap."}}, "run_times": {"this_property": ["HSE06 single point with band energies (15 atoms, 16 k-points, bands at 2 k-points): 44 s on 16 vCPUs (Intel Xeon).", "HSE06 single point (15 atoms, 2×2×2 k-mesh): 5 s on 16 vCPUs (AMD EPYC).", "HSE06+SOC single point (15 atoms, 2×2×2 k-mesh): 67 s on 16 vCPUs (Intel Xeon).", "Together these used 31 vCPU-minutes."]}}